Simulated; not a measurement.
{"material": "amorphous SiO₂/largely crystalline HfO₂ with an oxide layer of Mo, at 3.6×10¹⁴ cations/cm²", "family": "thinner and thicker dipole layers between amorphous silica and largely crystalline hafnia", "design": {"dopant": "Mo", "codopant": null, "share": 50, "cations": 4}, "added_cations_1e14_per_cm2": {"Mo": 3.63}, "method": "Learned potentials made this structure. NEP89 quenched the two films, and PET-MAD relaxed them, and then, with every mass set to 25 u, melted the middle of the stack at 5000 K, held it at 3200 K for 4.5 ps, cooled it to 1400 K in 9 ps and then to 100 K, and relaxed it. r²SCAN at 500 eV (PAW, Γ point, dipole correction) then relaxed it for up to 12 steps, towards 0.12 eV/Å. Atoms tagged 0 stayed where the potentials put them, and those tagged 2 moved as one body. The undoped stacks' and crystalline oxides' values were calculated beforehand in the DFT code, with the same PAW files. A threshold shift is the vacuum step of a blank, which is the same stack with a layer of HfO₂, less this stack's. The blank's layer has as many cations as this one. What HSE06 adds to the blank is taken from a blank with eight. No cell was tested for whether bonds still join the silica to the hafnia.", "check_against_measurements": "At this dose the method failed its check. With La, Al and Y, mean shifts from the blank were 0.165 V off, where predicting no shift gives 0.166, though the three came out in the measured order. From the stack with no layer, which wasn't the check's zero, they were 0.05 V off. The measured values were interpolated or scaled from other doses, and the other elements and quantities are unchecked at this one. No measured shift was compared for Mo.", "limits": "There is no silicon channel, gate metal or fixed charge, and the layer was put at the interface by hand. The potentials have no explicit long-range electrostatics. PET-MAD's energies favour large dipoles more than r²SCAN's do, so it probably exaggerates differences between layers. The slab's free faces can set its gap. The melt's height is fixed by an assumed volume for each oxide, which the added thickness mostly repeats.", "note": "This is one small glass. Its step scatters from glass to glass by 0.6 to 1.2 V, depending on the layer, so only the mean of many is a prediction. A state's shares are as the DFT code divides it among the atoms, and another division would give other shares.", "zero_of_the_shifts": "The blank only adds HfO₂ to HfO₂, which should shift nothing, yet its vacuum step lies 0.21 ± 0.05 V from that of the stack with no layer, for an unknown cause. So the zero of these shifts is unsure by about that much, and those from the blank were mostly more negative than the measured ones. This layer's mean shift is negative from the blank and positive from the stack with no layer, so the calculation doesn't show which way it moves a threshold.", "r2SCAN": {"vacuum_step_hafnia_less_silica_eV": -1.921, "slab_gap_eV": 2.289, "highest_filled_state_shares": {"O": 0.96, "Si": 0.03, "Hf": 0.01, "Mo": 0.01}, "lowest_empty_state_shares": {"O": 0.39, "Si": 0.01, "Hf": 0.02, "Mo": 0.58}, "threshold_shift_V": 1.596, "largest_force_left_eV_per_angstrom": 0.222, "dopants": {"Mo": {"effective_coordination_number": 4.23, "oxygen_bond_angstrom": 1.796, "share_of_its_oxygens_on_Si": 0.38, "share_of_its_oxygens_on_Hf": 0.38}}, "Si_O_Si_bridges": 44, "oxygens_on_one_Si": 9, "O_O_bonds": 0}, "structure_from_the_learned_potentials": {"cell_angstrom": [10.5, 10.5, 29.0], "elements": "O Si O O O O Si O O O Si O O O Si O O Si O Si O Si O O O Si O Si Si O Si Si O O O O Si O O O O O Si O O O O O Si Si Si Si O O O O O O O O Si O O Si Si Si O O Si O Si O Hf O O O Hf Hf Hf O O O Hf Hf O O O Hf Hf O O Hf O O O O Hf O O Hf Hf Hf O O O O O O Hf O Hf O O O O O Hf O Hf Hf O Hf O Hf O O O O O O Hf O Hf O O O O O Hf Hf O O O O O O O O Mo O O Mo O Mo O O O O O Mo", "tags": "1010111101100101101110101000101111011100001000010010101001000001011011002222222111221221121211111221122211222111212121212121212122112212121112111111111111111111", "positions_angstrom": [[6.714, 3.118, 14.258], [9.276, 6.598, 8.969], [2.416, 0.377, 11.306], [2.996, 5.014, 5.252], [6.499, 2.349, 11.46], [8.893, 8.495, 11.912], [9.601, 4.555, 12.638], [9.942, 0.408, 11.49], [1.563, 6.036, 6.983], [8.619, 6.32, 10.39], [0.954, 0.921, 11.989], [9.256, 2.443, 7.536], [2.486, 1.594, 8.976], [8.273, 10.394, 13.586], [8.118, 1.306, 7.425], [7.342, 10.451, 11.063], [4.056, 6.494, 11.728], [5.619, 5.34, 8.523], [1.349, 5.532, 15.883], [3.347, 0.589, 9.995], [8.385, 3.571, 12.345], [3.418, 9.474, 7.506], [2.563, 5.203, 13.335], [8.483, 7.932, 8.45], [6.125, 2.45, 16.633], [4.455, 5.193, 5.954], [5.246, 6.572, 5.592], [1.819, 4.564, 6.319], [5.993, 3.686, 15.623], [4.248, 5.209, 7.612], [0.6, 2.657, 14.628], [0.993, 3.741, 10.416], [10.423, 3.964, 13.896], [10.458, 4.66, 11.267], [0.328, 7.123, 8.915], [6.648, 7.059, 11.861], [8.629, 10.106, 11.988], [2.378, 4.645, 10.665], [0.644, 3.569, 8.823], [4.739, 2.2, 7.669], [10.146, 8.079, 6.541], [4.772, 8.794, 6.93], [8.276, 7.014, 11.808], [6.522, 4.073, 8.003], [7.016, 1.912, 6.391], [3.622, 9.763, 9.108], [6.17, 6.789, 8.05], [4.912, 0.988, 10.247], [5.922, 2.996, 6.912], [5.887, 7.631, 6.677], [6.531, 1.168, 10.328], [8.675, 8.676, 7.025], [0.816, 1.499, 13.534], [8.685, 10.321, 7.073], [1.01, 2.356, 11.169], [0.257, 4.085, 6.216], [2.465, 3.141, 6.84], [8.953, 6.026, 12.903], [2.119, 8.528, 7.359], [7.323, 1.287, 8.84], [10.026, 3.853, 7.669], [3.101, 0.407, 6.773], [5.366, 3.873, 5.652], [5.554, 5.912, 11.565], [0.922, 7.451, 7.422], [6.826, 3.379, 12.659], [5.845, 4.669, 12.529], [9.201, 5.213, 8.07], [2.614, 5.781, 11.784], [5.556, 5.285, 10.089], [3.167, 1.871, 7.521], [7.318, 8.254, 6.187], [9.82, 2.383, 22.219], [8.465, 9.387, 23.679], [3.214, 5.883, 23.689], [8.464, 5.882, 23.681], [9.832, 5.882, 22.212], [7.163, 4.13, 23.318], [9.832, 9.384, 22.21], [9.538, 0.762, 18.105], [4.31, 2.337, 20.137], [9.655, 5.879, 20.087], [1.918, 7.632, 23.319], [7.169, 7.633, 23.31], [1.796, 5.804, 19.867], [8.406, 0.647, 21.729], [6.015, 2.385, 23.747], [0.456, 2.406, 18.066], [8.46, 7.518, 19.512], [3.156, 4.125, 21.738], [2.154, 3.106, 15.028], [1.91, 0.635, 23.326], [4.403, 7.629, 17.99], [6.594, 0.302, 18.958], [7.195, 5.663, 19.289], [4.293, 9.321, 20.005], [5.49, 9.443, 17.958], [0.762, 2.383, 23.748], [5.685, 4.13, 21.934], [5.523, 2.156, 18.463], [3.026, 4.061, 19.607], [4.58, 5.883, 22.216], [0.436, 4.13, 21.936], [6.024, 5.888, 23.739], [1.803, 4.055, 17.939], [9.679, 2.428, 20.074], [3.169, 7.635, 21.735], [5.684, 0.637, 21.934], [4.568, 2.384, 22.226], [1.836, 2.345, 19.74], [2.822, 0.536, 19.552], [4.384, 5.953, 20.024], [6.026, 9.382, 23.74], [7.621, 7.894, 14.877], [5.695, 7.635, 21.922], [4.266, 9.224, 16.198], [7.163, 0.636, 23.318], [6.878, 7.999, 18.408], [4.58, 9.385, 22.218], [0.227, 9.567, 17.952], [3.206, 2.386, 23.707], [3.039, 7.576, 19.638], [8.407, 4.124, 21.73], [8.502, 4.164, 19.63], [0.773, 5.886, 23.743], [1.691, 9.219, 19.502], [3.214, 9.386, 23.69], [4.639, 4.094, 18.288], [0.436, 0.637, 21.935], [3.155, 0.647, 21.74], [5.616, 5.88, 18.082], [3.81, 6.213, 15.982], [1.911, 4.13, 23.325], [8.456, 2.385, 23.698], [9.719, 4.201, 18.055], [0.447, 7.634, 21.926], [2.128, 7.107, 17.813], [8.42, 7.635, 21.725], [8.35, 0.83, 19.656], [0.622, 5.76, 18.226], [9.275, 9.405, 19.935], [0.772, 9.38, 23.742], [1.032, 9.71, 12.9], [9.937, 7.537, 18.134], [1.571, 8.966, 16.399], [1.5, 6.979, 11.84], [7.199, 2.655, 19.469], [2.794, 7.917, 14.357], [2.762, 4.824, 15.101], [0.012, 2.309, 16.064], [6.731, 10.046, 16.328], [1.29, 8.07, 13.356], [1.525, 0.655, 17.921], [8.022, 9.488, 15.231], [6.44, 5.043, 16.444], [9.494, 9.489, 16.195], [0.007, 7.606, 14.323], [4.439, 3.971, 15.183], [4.21, 0.638, 18.083], [3.048, 7.969, 16.309]]}, "structure_after_r2SCAN": {"cell_angstrom": [10.5, 10.5, 29.0], "elements": "O Si O O O O Si O O O Si O O O Si O O Si O Si O Si O O O Si O Si Si O Si Si O O O O Si O O O O O Si O O O O O Si Si Si Si O O O O O O O O Si O O Si Si Si O O Si O Si O Hf O O O Hf Hf Hf O O O Hf Hf O O O Hf Hf O O Hf O O O O Hf O O Hf Hf Hf O O O O O O Hf O Hf O O O O O Hf O Hf Hf O Hf O Hf O O O O O O Hf O Hf O O O O O Hf Hf O O O O O O O O Mo O O Mo O Mo O O O O O Mo", "tags": "1010111101100101101110101000101111011100001000010010101001000001011011002222222111221221121211111221122211222111212121212121212122112212121112111111111111111111", "positions_angstrom": [[6.89, 3.07, 14.088], [9.276, 6.598, 8.969], [2.414, 0.324, 11.278], [2.996, 5.014, 5.252], [6.568, 2.393, 11.351], [8.946, 8.5, 11.776], [9.705, 4.599, 12.588], [9.958, 0.406, 11.233], [1.563, 6.036, 6.983], [8.647, 6.274, 10.387], [0.93, 0.877, 11.857], [9.256, 2.443, 7.536], [2.486, 1.594, 8.976], [8.497, 10.411, 13.47], [8.118, 1.306, 7.425], [7.328, 10.446, 11.056], [4.164, 6.544, 11.566], [5.619, 5.34, 8.523], [1.749, 5.187, 15.795], [3.356, 0.586, 9.985], [8.442, 3.733, 12.137], [3.418, 9.474, 7.506], [2.668, 5.257, 13.132], [8.483, 7.932, 8.45], [6.584, 2.325, 16.438], [4.455, 5.193, 5.954], [5.246, 6.572, 5.592], [1.819, 4.564, 6.319], [6.282, 3.588, 15.504], [4.248, 5.209, 7.612], [0.758, 2.59, 14.418], [1.088, 3.75, 10.379], [10.438, 3.895, 13.85], [10.648, 4.723, 11.282], [0.328, 7.123, 8.915], [6.738, 7.045, 11.907], [8.695, 10.1, 11.85], [2.501, 4.635, 10.503], [0.644, 3.569, 8.823], [4.739, 2.2, 7.669], [10.146, 8.079, 6.541], [4.772, 8.794, 6.93], [8.36, 7.012, 11.795], [6.522, 4.073, 8.003], [7.016, 1.912, 6.391], [3.622, 9.763, 9.108], [6.17, 6.789, 8.05], [4.911, 0.99, 10.266], [5.922, 2.996, 6.912], [5.887, 7.631, 6.677], [6.533, 1.158, 10.301], [8.675, 8.676, 7.025], [0.667, 1.366, 13.401], [8.685, 10.321, 7.073], [1.092, 2.374, 11.152], [0.257, 4.085, 6.216], [2.465, 3.141, 6.84], [9.115, 6.086, 12.892], [2.119, 8.528, 7.359], [7.323, 1.287, 8.84], [10.026, 3.853, 7.669], [3.101, 0.407, 6.773], [5.366, 3.873, 5.652], [5.644, 5.926, 11.538], [0.922, 7.451, 7.422], [6.918, 3.428, 12.517], [5.856, 4.668, 12.517], [9.201, 5.213, 8.07], [2.726, 5.818, 11.582], [5.697, 5.256, 10.084], [3.167, 1.871, 7.521], [7.318, 8.254, 6.187], [10.43, 2.16, 21.996], [9.075, 9.164, 23.456], [3.825, 5.66, 23.466], [9.075, 5.659, 23.458], [10.443, 5.659, 21.989], [7.774, 3.907, 23.095], [10.443, 9.161, 21.987], [10.094, 0.529, 17.866], [4.907, 2.102, 19.93], [10.281, 5.672, 19.873], [2.528, 7.41, 23.096], [7.78, 7.41, 23.087], [2.424, 5.634, 19.594], [9.017, 0.424, 21.506], [6.625, 2.162, 23.524], [1.02, 2.206, 17.917], [9.06, 7.303, 19.303], [3.767, 3.902, 21.515], [2.374, 2.987, 14.386], [2.52, 0.412, 23.103], [4.931, 7.363, 17.702], [7.134, 0.064, 18.828], [7.829, 5.453, 19.12], [4.885, 9.076, 19.759], [6.019, 9.212, 17.794], [1.373, 2.16, 23.525], [6.296, 3.908, 21.711], [6.107, 1.923, 18.274], [3.616, 3.838, 19.399], [5.191, 5.66, 21.993], [1.047, 3.908, 21.713], [6.635, 5.665, 23.516], [2.378, 3.818, 17.777], [10.284, 2.197, 19.848], [3.779, 7.412, 21.512], [6.295, 0.414, 21.711], [5.179, 2.161, 22.002], [2.434, 2.132, 19.584], [3.393, 0.327, 19.345], [5.004, 5.785, 19.825], [6.636, 9.159, 23.517], [7.991, 7.861, 14.67], [6.306, 7.412, 21.699], [4.872, 9.042, 15.96], [7.774, 0.413, 23.095], [7.41, 7.754, 18.252], [5.19, 9.162, 21.995], [0.805, 9.362, 17.65], [3.816, 2.163, 23.484], [3.589, 7.372, 19.369], [9.018, 3.901, 21.507], [9.109, 3.945, 19.424], [1.384, 5.664, 23.52], [2.279, 8.998, 19.257], [3.824, 9.163, 23.467], [5.242, 3.894, 18.165], [1.047, 0.414, 21.712], [3.766, 0.424, 21.517], [6.208, 5.73, 18.007], [4.074, 6.274, 15.264], [2.522, 3.907, 23.102], [9.067, 2.162, 23.475], [10.297, 4.023, 17.855], [1.058, 7.411, 21.703], [2.632, 6.973, 17.457], [9.03, 7.412, 21.502], [8.929, 0.587, 19.426], [1.195, 5.564, 17.98], [9.851, 9.184, 19.739], [1.383, 9.157, 23.519], [0.89, 9.61, 12.754], [10.493, 7.337, 17.902], [2.123, 8.967, 16.126], [1.674, 7.058, 11.597], [7.832, 2.432, 19.179], [3.174, 8.21, 14.003], [3.064, 4.623, 14.804], [0.518, 2.239, 15.945], [7.27, 9.966, 16.263], [1.58, 8.078, 13.175], [2.081, 0.481, 17.749], [8.463, 9.423, 15.066], [6.766, 4.969, 16.227], [9.996, 9.32, 15.938], [0.548, 7.316, 14.256], [4.638, 3.791, 15.277], [4.77, 0.421, 17.876], [3.557, 7.89, 15.966]]}, "run_times": ["melt and quench of 2 cells with the learned potential PET-MAD, 64 runs (160 atoms): 2,015 to 5,347 s each on 4 vCPUs (AMD EPYC, Intel Xeon).", "r²SCAN relaxation, 128 runs (160 atoms): 120 to 696 s each on 16 vCPUs (AMD EPYC, Intel Xeon).", "HSE06 single point, 4 runs (160 atoms): 704 to 788 s each on 16 vCPUs (AMD EPYC, Intel Xeon)."]}